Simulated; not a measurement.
{"formula": "La2Pt3AuAs4", "space_group": "P-4m2", "property": "relaxed structure and formation energy", "method": {"name": "r²SCAN", "program": "our DFT code", "known_error": "On compounds other than oxides and halides in our tests, it missed measured formation enthalpies by 0.06 eV per atom and volumes by 1.6% on average. Its competing phases and elements may have used any of our builds. Put on one zero, their energies agreed within 0.13 meV per atom in nine of ten, but about one magnetic run in fifty ended in another state."}, "notes": ["A learned potential took the relaxation's first steps, and DFT finished it. No distortion of lower symmetry was looked for, except any that an order of spins or orbitals brings, so the crystal may be unstable against one.", "The values with spin–orbit coupling rest on a further run, with no atom moved. All the others leave it out. In our tests on six compounds, our DFT code and VASP differed by 0.01 eV per atom on average in the coupling's effect on the formation energy.", "The hull is built from a list of measured and predicted phases of these elements, in the same method. Most of those were relaxed by a learned potential and then loosely by DFT, which in a few left the potential's cell as it was.", "In our tests the cohesive energies of 22 transition metals missed by 0.4 eV per atom on average, and a compound carries its elements' errors in proportion.", "The states at the Fermi level are averaged over about 0.1 eV.", "A label such as Pt1 counts that element's sites, in the structure's order.", "The formation energy is relative to double hcp La, fcc Pt, fcc Au and black As (not its usual form).", "Our list of phases has no other structure of this formula, so none was compared."], "structure": {"cell": {"a": 4.551, "c": 9.765}, "sites": [["La", "2g", 0, 0.5, 0.2517], ["Pt", "1a", 0, 0, 0], ["Pt", "2g", 0, 0.5, 0.6118], ["Au", "1b", 0.5, 0.5, 0], ["As", "1c", 0.5, 0.5, 0.5], ["As", "1d", 0, 0, 0.5], ["As", "2g", 0, 0.5, 0.8657]], "relaxed_in": "r²SCAN", "before_relaxation": {"source": "a calculated one from the Alexandria database", "space_group": "P-4m2", "cell": {"a": 4.569, "c": 9.869}, "sites": [["La", "2g", 0, 0.5, 0.2521], ["Pt", "1a", 0, 0, 0], ["Pt", "2g", 0, 0.5, 0.6137], ["Au", "1b", 0.5, 0.5, 0], ["As", "1c", 0.5, 0.5, 0.5], ["As", "1d", 0, 0, 0.5], ["As", "2g", 0, 0.5, 0.866]]}}, "values": {"formation_energy_eV_per_atom": -0.954, "energy_above_hull_meV_per_atom": 109, "cohesive_energy_eV_per_atom": 4.93, "band_gap_eV": 0.0, "states_at_fermi_level_per_eV_per_atom": 0.3, "unenhanced_sommerfeld_coefficient_mJ_per_K2_per_mol_of_atoms": 0.7, "density_g_per_cm3": 11.16, "volume_Å3_per_atom": 20.23, "magnetic_order": "none", "formation_energy_with_spin_orbit_eV_per_atom": -0.938, "band_gap_with_spin_orbit_eV": 0.0, "states_at_fermi_level_with_spin_orbit_per_eV_per_atom": 0.3, "dimensions_of_bonding": 3, "is_polar": false, "nearest_neighbours_Å": {"Pt–As": 2.48, "Au–As": 2.63, "La–As": 3.33}, "neighbours": {"La": "8 As (4 at 3.33 and 4 at 3.42 Å), 7 Pt (2 at 3.35, 4 at 3.48 and 1 at 3.52 Å) and 2 Au at 3.35 Å [1 more As at 3.77 Å]", "Pt1": "4 As at 2.63 Å, 4 Au at 3.22 Å and 4 La at 3.35 Å [PtAs₄ tetrahedron, angles 104 to 120°]", "Pt2": "5 As (1 at 2.48 and 4 at 2.52 Å) and 5 La (4 at 3.48 and 1 at 3.52 Å) [distorted PtAs₅ square pyramid]", "Au": "4 As at 2.63 Å, 4 Pt at 3.22 Å and 4 La at 3.35 Å [AuAs₄ tetrahedron, angles 104 to 120°]", "As1 and As2": "4 Pt at 2.52 Å and 4 La at 3.33 Å", "As3": "3 Pt (1 at 2.48 and 2 at 2.63 Å), 2 Au at 2.63 Å and 4 La at 3.42 Å"}, "shortest_distances_of_other_pairs_Å": {"Pt–Pt": 3.89}, "lowest_mixture_of_other_formulas": [{"formula": "LaPtAs", "space_group": "P6_3/mmc", "share_of_atoms": 0.543, "formation_energy_eV_per_atom": -1.473, "structure_is_by_analogy": true}, {"formula": "PtAs2", "space_group": "Pa-3", "share_of_atoms": 0.329, "formation_energy_eV_per_atom": -0.592, "structure_is_from": "the Materials Project"}, {"formula": "LaAu6", "space_group": "C2/c", "share_of_atoms": 0.1, "formation_energy_eV_per_atom": -0.484, "structure_is_by_analogy": true}, {"formula": "LaPt2Au3", "space_group": "Imm2", "share_of_atoms": 0.029, "formation_energy_eV_per_atom": -0.707, "structure_is_by_analogy": true}], "energy_above_that_mixture_meV_per_atom": 109}, "notes_on_the_results": {"notes": ["Through its 8 As, La shares faces with 4 La and 5 Pt, edges with 4 La, 2 Pt and 2 Au, and corners with 4 La, 8 Pt and 4 Au. Through its 4 As, Pt1 shares edges with 4 La and 4 Au, and corners with 8 La and 8 Pt (Pt–As–Pt 120°). Through its 5 As, Pt2 shares faces with 5 La, edges with 4 Pt, and corners with 4 La, 6 Pt (Pt–As–Pt 120 to 129°) and 2 Au. Through its 4 As, Au shares edges with 4 La and 4 Pt, and corners with 8 La, 4 Pt and 4 Au (Au–As–Au 120°).", "No lower state came from starting with parallel spins."]}, "run_times": {"relaxation_and_ground_state": ["The learned potential PET-MAD, first guess at the structure, which DFT may not use (10 atoms): 11 s on 4 vCPUs (Intel Xeon).", "Our DFT code, r²SCAN single point, 5 runs (10 atoms): from 13 s (192 k-points, light settings) to 31 s (432 k-points) on 4 vCPUs (Intel Xeon), summing to 1.9 min.", "Our DFT code, r²SCAN relaxation (10 atoms, 192 k-points, 5 steps): 11 s on 16 vCPUs (AMD EPYC).", "Our DFT code, r²SCAN single point with band energies (10 atoms, 216 k-points, bands at 121 k-points): 9 s on 16 vCPUs (AMD EPYC).", "Our DFT code, r²SCAN single point with density of states (10 atoms, 147 k-points, 1,176-point k-mesh for the density of states): 27 s on 16 vCPUs (Intel Xeon).", "Our DFT code, r²SCAN+SOC single point with density of states (10 atoms, 147 k-points, 1,176-point k-mesh for the density of states): 45 s on 16 vCPUs (Intel Xeon).", "Together these used 33 vCPU-minutes."]}}